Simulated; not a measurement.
{"formula": "CaHBr2", "space_group": "C2/m", "property": "spin–orbit splittings at the band edges", "method": {"name": "r²SCAN with spin–orbit coupling", "program": "dft", "known_error": "In our tests on 11 semiconductors with no atom heavier than tellurium, r²SCAN's split-off energies were typically 5% under the measured ones (in Carrier and Wei, arXiv:cond-mat/0403409), while its gaps are usually too narrow, and its spin splittings have had only one test against measurement (Sakano et al., arXiv:1205.3005)."}, "notes": ["The bands, and so the gap, were made self-consistent with spin–orbit coupling, with no atom moved.", "The crystal has an inversion, which with time reversal keeps every level twofold, so no band's spins are split.", "Coordinates of k are in the reciprocal axes of the conventional cell.", "The remaining notes are on the crystal's structure and ground state.", "The gap of a halide in r²SCAN+rVV10 is typically 25 to 35% too narrow, by our tests."], "caution": "The crystal's structure or ground state is in some doubt; see the notes after the results.", "values": {"r²SCAN_gap_without_the_coupling_eV": 5.32, "r²SCAN_gap_with_the_coupling_eV": 5.22, "valence_top_at": "Γ", "conduction_bottom_at": "near k = (0, 0.46, 0.5)", "valence_spin_splitting_meV": 0, "valence_spin_splitting_coefficient_α_eV_Å": 0, "conduction_spin_splitting_meV": 0, "conduction_spin_splitting_coefficient_α_eV_Å": 0}, "structure": {"cell": {"a": 15.033, "b": 4.272, "c": 7.438, "beta": 117.42}, "sites": [["Ca", "4i", 0.2364, 0, 0.2383], ["H", "4i", 0.0014, 0, 0.9512], ["Br", "4i", 0.1411, 0, 0.7974], ["Br", "4i", 0.3679, 0, 0.6726]], "relaxed_in": "r²SCAN+rVV10", "starting_structure": "a calculated one from the Open Quantum Materials Database"}, "ground_state": {"method": "r²SCAN+rVV10", "program": "dft", "energy_above_hull_meV_per_atom": 18, "magnetic_order": "none"}, "notes_on_the_results": {"notes": ["Without the coupling, neither edge is a threefold level that lies clear of the other bands, so no split-off energy is given.", "The remaining notes are on the crystal's structure and ground state.", "The crystal's relaxation moved far from the starting structure.", "The crystal's relaxation began in space group P-1 with 8 atoms in the primitive cell, and ended within 0.03 Å of the higher symmetry of space group C2/m."]}, "run_times": {"this_property": ["r²SCAN single point (8 atoms, 48 k-points): 6 s on 4 vCPUs (Intel Xeon).", "r²SCAN single point (8 atoms, 200 k-points): 8 s on 16 vCPUs (Intel Xeon).", "r²SCAN single point with band energies (8 atoms, 48 k-points, bands at 171 k-points): 8 s on 16 vCPUs (Intel Xeon).", "r²SCAN single point with band energies, 2 runs (8 atoms, 48 k-points): 6 s (bands at 15 k-points) and 7 s (bands at 46 k-points) on 4 vCPUs (Intel Xeon).", "r²SCAN+SOC single point with band energies (8 atoms, 48 k-points, with a search for the band edges over many further k-points): 13 s on 16 vCPUs (Intel Xeon).", "Together these used 9.0 vCPU-minutes."]}}